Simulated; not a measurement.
{"step": "MoO2Br2* → MoO2Br* + Br*", "face": "hexagonal MoSi₂(10-11)", "about": "Part of a network of reactions for the thermal atomic layer deposition of MoSi2 on itself. The slab was cut from the crystal at rev-vdW-DF2's lattice (a = 4.612, c = 6.600 Å), and is 6.8 Å thick, with its lowest 45% of atoms held and Si outermost. In rev-vdW-DF2 it had the lowest surface energy, by only 0.7%, of 24 endings of 6 low-index faces that aren't polar, each in its smallest cell, at chemical potentials midway between those of the film's equilibria with its two neighbouring solids. In rev-vdW-DF2's tests of this slab with Cl, CO and an adatom, a finer k-mesh than the energies' moved an energy of adsorption by up to 0.02 eV (1.5%), a wider cell (where the site was the same) by 0.02 eV (1.3%), and more held layers by 0.03 eV (2.0%), where the percentages are of those energies' mean size. The solid MoSi2 of a cycle's reactions is the usual form, against which this one's static energy is +0.028 eV an atom in rev-vdW-DF2. The film is taken to be this form of the crystal, though it may grow in another, or be amorphous.", "method": "Plane-wave PAW DFT in our DFT code. rev-vdW-DF2 made the structures and vibrations, from starts that learned potentials proposed, and r²SCAN+rVV10, optB88-vdW and RPBE are single points on those structures. optB88-vdW is close kin to rev-vdW-DF2, so their agreement shows little, and RPBE has no dispersion, so it binds large fragments too weakly. A star marks what is adsorbed. Each fragment is alone in its cell on a clean face, where a film that grows is crowded and rough. Energies are electronic, with no zero-point energy unless they say so. The slab is Mo18Si42, with its lowest 27 atoms held, in a cell of 1.07 nm² by 22.5 Å, with a dipole correction. Its k-mesh is 2×2 shifted for structures and 3×3 for energies, which are extrapolated from a Gaussian smearing of 0.2 eV. Each energy had a search for lower electronic states. rev-vdW-DF2's also tested for a magnet, and the other methods have spin only where it found one. Wavenumbers are with the slab held still, so by the reduced mass the stretch of a bond to one of its atoms is too low, by up to about half where that atom is much the lighter. Reactants and products are each at their lowest found, and apart, from runs that aren't among those timed here. For a metal complex that any cycle doses, a whole silane, H2, O2, O3 and N2O, that is only among the forms in which it lands from the gas. Free molecules and solids were relaxed in rev-vdW-DF2 too, in cells and meshes of their own, and each method has one cutoff for them and the slab. Atoms count as bonded within 1.22 times the sum of their covalent radii plus 0.1 Å, and hollows of different stacking aren't told apart.", "search": "The learned potential PET-MAD began 18 scans and 40 guesses with the bonds half made, and refined the lowest, which it also tried at 24 other places. Another learned potential climbed from 32 copies of the lowest tops. DFT tried 4 of the lowest paths, and a lower one may exist. Moves between sites and conformers are taken to be faster than the step. One calculator jumped between all these structures, which is the likely cause of any warning on its trajectory's energy.", "known_errors": ["Against 15 barriers of small molecules on Ru, Rh, Ir and NiAl, derived from measurements (three are those of functionals that match molecular beams, one of them RPBE), the mean absolute error was 0.41 eV (46% of the mean size) in rev-vdW-DF2, 0.50 (55%) in r²SCAN+rVV10, 0.35 (39%) in optB88-vdW and 0.16 (18%) in RPBE. On average rev-vdW-DF2 put the 7 from the gas 0.56 eV (77%) too low, the 5 splittings on the surface 0.29 eV (31%) too low and the 3 recombinations 0.28 eV (22%) too high. In rev-vdW-DF2, 29 differences between them of over 0.2 eV (0.87 on average) were 58% off, and 86% had the right sign. So rev-vdW-DF2 missed our pass mark (0.2 eV and 25%, with differences under 50% off and 85% right in sign). RPBE met it. Trends between faces are barely tested. No measured case had a halogen, a precursor or a large ligand, or was on Mo or a silicide.", "In all 26 whole reactions that were checked against tabulated enthalpies (of metal halides, carbonyls and RuO₄), all four methods put the way from the gaseous precursor to the film too far uphill, by a mean 1.6 to 1.9 eV a molecule (47% to 57% of the mean size). Their spread doesn't show this error, and how it's shared among the steps is unknown.", "A random 162 steps were searched again on PET-MAD alone, about three times as hard and from another seed. In rev-vdW-DF2 its top was over 0.1 eV lower (about 14% of a typical barrier) in 24, and that much higher in 11. Only 10 of the lower ones were converged saddles that lead to the products, and those were at most 0.5 eV lower.", "As a test of the program alone, VASP made r²SCAN+rVV10 single points on the same structures for 1099 steps of smaller fragments without spin. Its barriers differed from our DFT code's by a mean 0.004 eV (0.6% of their mean size), and by at most 0.03."], "outcome": "The top is a saddle that was converged on DFT's forces, with a negative curvature along its mode. DFT relaxations from its two sides gave the structures before and after it. Those could stop at 0.05 eV/Å, so either may be a shelf and no true minimum.", "top_above_the_reactants_eV": {"rev-vdW-DF2": 0.05, "r²SCAN+rVV10": 0.04, "optB88-vdW": 0.04, "RPBE": -0.02, "range": "0.07 eV, of values near zero (0.01 eV without RPBE)"}, "top_above_the_free_molecule_eV": {"rev-vdW-DF2": -3.36, "r²SCAN+rVV10": -3.84, "optB88-vdW": -3.37, "RPBE": -1.62, "range": "2.22 eV, 73% of their mean size (0.48 eV without RPBE)", "signs": "agree"}, "reaction_energy_eV": {"rev-vdW-DF2": -0.52, "r²SCAN+rVV10": -0.55, "optB88-vdW": -0.54, "RPBE": -0.49, "range": "0.06 eV, 11% of their mean size (0.03 eV without RPBE)", "signs": "agree"}, "rates": {"about": "By transition-state theory, at kT/h over the highest in free energy of the top and the two sides, with no tunnelling, diffusion or count of equivalent paths. Where two fragments meet, a constant is per site, and is to be multiplied by both coverages. The adsorbate's atoms vibrate harmonically on a rigid slab, with imaginary modes and those under 50 cm⁻¹ raised to that, which understates the entropy of what is loosely bound.", "°C": [200, 300, 400], "forward": {"rev-vdW-DF2_zero_point_change_to_the_top_eV": -0.01, "rev-vdW-DF2_prefactor_over_the_top_at_300_°C_per_s": "2.2e+12", "log10_rate_constant_per_s": {"rev-vdW-DF2": [11.9, 12.0, 12.0], "r²SCAN+rVV10": [12.0, 12.1, 12.1], "optB88-vdW": [11.9, 12.0, 12.1], "RPBE": [12.6, 12.6, 12.5], "range": [0.7, 0.6, 0.5], "range_without_RPBE": [0.1, 0.1, 0.1]}}, "backward": {"rev-vdW-DF2_zero_point_change_to_the_top_eV": 0.0, "rev-vdW-DF2_prefactor_over_the_top_at_300_°C_per_s": "2.6e+12", "log10_rate_constant_per_s": {"rev-vdW-DF2": [6.4, 7.5, 8.2], "r²SCAN+rVV10": [6.2, 7.3, 8.1], "optB88-vdW": [6.2, 7.3, 8.1], "RPBE": [7.4, 8.3, 8.9], "range": [1.2, 1.0, 0.8], "range_without_RPBE": [0.2, 0.2, 0.1]}}, "from_the_gas": {"about": "Of an ideal gas that is trapped at every collision, and then either leaves or takes this step, on 15 sites a nm².", "collisions_per_site_and_s_at_10_Pa": [4800.0, 4300.0, 4000.0], "log10_chance_per_collision": {"rev-vdW-DF2": [0.0, 0.0, 0.0], "r²SCAN+rVV10": [0.0, 0.0, 0.0], "optB88-vdW": [0.0, 0.0, 0.0], "RPBE": [0.0, 0.0, 0.0], "range": [0.0, 0.0, 0.0], "range_without_RPBE": [0.0, 0.0, 0.0]}}}, "in_rev-vdW-DF2": {"apart": {"MoO2Br2*": "Mo to 2 Mo and 3 Si; Br to 1 Si; O to 1 Mo and 1 Si; O to 1 Si", "MoO2Br*": "Mo to 2 Mo and 3 Si; O to 1 Si; O to 1 Mo and 1 Si", "Br*": "Br to 1 Mo and 1 Si"}, "along_the_path": {"before": {"eV_against_the_top_on_the_structures_mesh": -0.04, "parting_Mo1–Br3_Å": 2.89, "bonded": "Mo to 2 Mo and 3 Si; Br to 1 Si; O to 1 Mo and 1 Si; O to 1 Si"}, "top": {"eV_against_the_top_on_the_structures_mesh": 0.0, "parting_Mo1–Br3_Å": 3.5, "bonded": "Mo to 2 Mo and 3 Si; Br to 1 Si; O to 1 Mo and 1 Si; O to 1 Si"}, "after": {"eV_against_the_top_on_the_structures_mesh": -0.01, "parting_Mo1–Br3_Å": 3.92, "bonded": "Mo to 2 Mo and 3 Si; Br to 2 Si; O to 1 Mo and 1 Si; O to 1 Si"}}, "at_the_top": {"bonds_to_the_slab_Å": {"Mo1–Si(s)": [2.51, 3.05, 3.1], "Mo1–Mo(s)": [2.79, 2.94], "Br3–Si(s)": [2.3], "O4–Si(s)": [1.75], "O4–Mo(s)": [2.17], "O5–Si(s)": [1.69]}, "own_bonds_Å": {"Mo1–Br2": 2.43, "Mo1–O4": 1.93, "Mo1–O5": 1.92}, "bader_charge_e": -2.24, "bader_charges_e": {"Mo1": 1.34, "Br2": -0.41, "Br3": -0.59, "O4": -1.28, "O5": -1.29}, "work_function_eV": {"clean": 5.07, "with_it": 5.04}, "d_band_centre_of_the_bonded_atoms_when_clean_eV": -0.19, "largest_move_of_a_slab_atom_Å": 0.56, "wavenumbers_cm-1": "18i 46 48 70 103 138 176 181 258 285 325 409 494 600 621", "structure_Å": "Mo1 0.00 0.00 0.92; Br2 0.85 1.12 2.90; Br3 2.67 -1.97 2.03; O4 -1.71 0.81 0.55; O5 -0.87 -1.71 0.97; Mo(s) 0.67 -1.09 -1.72; Mo(s) -0.74 1.73 -1.15; Si(s) 1.73 1.13 -0.50; Si(s) -1.44 -2.36 -0.48; Si(s) 2.60 -1.20 -0.13; Si(s) -3.32 0.25 0.12"}}, "notes_on_the_results": {"doubts": ["Br* moves an atom of the slab by 0.8 Å, so it doesn't simply lie on the face as that was cut."]}, "run_times": ["a search for a fragment's poses with the learned potential PET-MAD (65 atoms): 764 s on 16 vCPUs (Intel Xeon).", "a search for a step's saddles with the learned potential PET-MAD (65 atoms): 1,060 s on 16 vCPUs (Intel Xeon).", "rev-vdW-DF2 search for a saddle and its ends in our DFT code, with the learned potential PET-MAD choosing the steps, 2 runs (65 atoms): 549 to 608 s each on 16 vCPUs (AMD EPYC, Intel Xeon).", "rev-vdW-DF2 relaxation of a slab in our DFT code (60 atoms): 35 s on 16 vCPUs (Intel Xeon).", "rev-vdW-DF2 single point on a slab in our DFT code, with a search for lower electronic states, 3 runs (60 to 65 atoms): 17 to 383 s each on 16 vCPUs (AMD EPYC, Intel Xeon).", "r²SCAN+rVV10 single point on a slab in our DFT code, with a search for lower electronic states, 2 runs (60 to 65 atoms): 51 to 61 s each on 16 vCPUs (AMD EPYC).", "optB88-vdW single point on a slab in our DFT code, with a search for lower electronic states, 2 runs (60 to 65 atoms): 95 to 101 s each on 16 vCPUs (Intel Xeon).", "RPBE single point on a slab in our DFT code, with a search for lower electronic states, 2 runs (60 to 65 atoms): 17 to 34 s each on 16 vCPUs (AMD EPYC, Intel Xeon).", "searches for saddles and their ends with a learned potential, and not DFT (65 atoms): 23 s on one shared H100.", "rev-vdW-DF2 force constants of an adsorbate by finite differences in our DFT code (65 atoms): 309 s on 16 vCPUs (AMD EPYC)."]}